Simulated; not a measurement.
{"material": "ScSi on AlGaN₂(10-10)", "family": "contacts to nitride semiconductors", "design": {"semiconductor": "AlGaN2", "face": "(10-10)", "contact": "ScSi"}, "name": "ScSi on AlGaN₂(10-10)", "semiconductor": "AlGaN2", "semiconductor_face": "(10-10)", "contact": "ScSi", "contact_structure": "CrB type", "contact_space_group": "Cmcm", "spin": "none, so any magnetic order is left out", "terminating_element": null, "segregated_element": null, "method": "Periodic cells of alternating semiconductor and contact, each with two interfaces and its own orientation of the contact, which takes the strain. The learned potential PET-MAD chose each cell's endings and arrangement. Our DFT code then relaxed all but the semiconductor's middle in r²SCAN (PAW, 480 eV). A barrier joins r²SCAN's Fermi level to the bulk's HSE06 band edges through the electrostatic potential in that middle, with spin–orbit coupling in the valence edge. It is the named face's, and the interface energy is the mean of that face's and the opposite one's. The interface energy is against the bulk semiconductor and the strained contact, whose strain energy is the learned potential's, at the chemical potentials given, which are in the middle of any range that is left free, and against the pure element for any added atoms. That with no reservoir has each cell at the potentials that favour it least, of those that the two crystals allow with the difference between the two mixed elements held as given. A relaxation has settled once its forces are under 0.12 eV/Å and the next step promises under 0.03 eV, or once they are under 0.35 eV/Å and two steps have gained under 0.03 eV.", "check_against_measurements": {"summary": "This method failed its comparison with measurements on such contacts. Against published electron barriers of 13 contacts on GaN and AlN, it was 1.16 eV off (root mean square), though studies of n-type and p-type layers differ by more than that among themselves. Within one study, the difference between two contacts was 1.00 eV off, which is worse than the 0.42 eV of predicting none. AlGaN₂, BN, most compounds and interface energies are unchecked. That comparison came before the search was made to favour stoichiometric faces, and a rerun of most of its cases was still worse than predicting none. The calculated gaps of GaN and AlN are 3.15 and 5.61 eV, against a measured 3.43 (Liu et al., MRS Proceedings) and 6.02 (Physical Review B 82, 075208, 2010). So these values are this method's, and aren't known to be a real contact's.", "properties": {}}, "notes": ["this face is nonpolar, but the ordered crystal's two sides differ, so the barrier is one side's, and is rough, as the potential's slope in the semiconductor's middle is followed in a straight line to the face", "every interface is clean and at 0 K; the search lets the outer 3 to 4 Å of each crystal mix, which for a reactive metal can take up most or all of the contact, as that may be only 11 Å thick", "the search is short and can miss the lowest arrangement, and the barriers have no image lowering or band bending", "the k-mesh is shifted to leave out the zone's centre, so states at a band's very edge aren't sampled; a negative barrier means that the Fermi level lies in the band, and its size is rough", "VASP supplied the band edges' small steps from the k-mesh to the true extrema, and the spin–orbit shift", "the two mixed elements' chemical potentials differ as the energies of formation of AlN and GaN do, or as nearly as the contact allows", "in choosing the cells, any more or less N than a stoichiometric face has was priced at whichever end of the semiconductor's range of chemical potentials favours it least", "AlGaN₂ is an ordered crystal, which stands for the alloy with equal parts"], "caution": "Some of these results are doubtful; see the notes after them.", "electron_barrier_eV": 1.72, "hole_barrier_eV": 2.47, "hse06_band_gap_eV": 4.18, "interface_energy_J_per_m2": 0.91, "interface_energy_with_no_reservoir_J_per_m2": 1.15, "values_are": "means over the cells", "cells_without_a_result": 0, "barrier_standard_error_eV": 0.27, "barrier_standard_error_is": "from the 0.27 eV by which such a contact's cells usually scatter", "chemical_potentials_against_the_elements_eV": {"Al": -2.6, "Ga": -0.65, "N": -0.65, "Sc": -0.89, "Si": -0.89}, "cells": [{"contact_face": "(001)", "contact_strains_percent": [5.1, 3.1], "area_angstrom2": 64.1, "formula": "Al35Ga36N74Sc24Si24", "electron_barrier_eV": 1.72, "hole_barrier_eV": 2.47, "interface_energy_J_per_m2": 0.91, "rough_electron_barrier_at_the_opposite_face_eV": 1.07, "k_mesh": [4, 4, 1], "largest_force_eV_per_angstrom": 0.074, "relaxation_settled": true, "thickest_mixed_layer_angstrom": 1.8, "contact_atoms": 48, "contact_atoms_over_3.6_angstrom_from_the_semiconductors": 32, "structure_from_the_learned_potential": {"lattice_angstrom": [[6.291, 5.098, 0.0], [-6.291, 5.098, 0.0], [3.92, 0.415, 39.457]], "species": ["Sc", "Si", "Si", "Si", "Sc", "Sc", "Si", "Si", "Sc", "Sc", "N", "Sc", "N", "N", "N", "Si", "Al", "N", "Al", "Al", "N", "N", "Ga", "N", "Ga", "N", "Ga", "N", "Ga", "N", "Al", "Al", "Al", "N", "N", "Al", "N", "N", "N", "N", "N", "Ga", "Ga", "Ga", "Ga", "Al", "N", "Al", "N", "Al", "N", "Al", "N", "Ga", "N", "Ga", "N", "Ga", "N", "Ga", "N", "Al", "N", "Al", "N", "Al", "N", "Al", "N", "Ga", "N", "Ga", "N", "Ga", "N", "Ga", "N", "Al", "N", "Al", "N", "Al", "N", "Al", "N", "Ga", "N", "Ga", "N", "Ga", "N", "Ga", "N", "Al", "N", "Al", "N", "Al", "N", "Al", "N", "Ga", "N", "Ga", "N", "Ga", "N", "Ga", "N", "Al", "N", "Al", "N", "Al", "N", "Al", "N", "Ga", "N", "Ga", "N", "Ga", "N", "Ga", "N", "Al", "Al", "N", "N", "Al", "Al", "N", "N", "N", "Ga", "Ga", "Ga", "N", "N", "Ga", "N", "Al", "N", "Al", "Al", "N", "N", "N", "Al", "N", "N", "Ga", "Ga", "Ga", "Ga", "N", "N", "Sc", "Sc", "Sc", "Si", "Si", "Si", "Si", "Si", "Si", "Sc", "Sc", "Sc", "Sc", "Sc", "Sc", "Si", "Si", "Si", "Si", "Si", "Si", "Sc", "Sc", "Sc", "Sc", "Sc", "Sc", "Si", "Si", "Si", "Si", "Si", "Si", "Sc", "Sc", "Sc"], "cartesian_positions_angstrom": [[5.585, 5.249, -15.308], [1.263, 2.427, -15.27], [-0.771, 7.577, -15.165], [-2.841, 2.473, -15.147], [-2.895, 5.314, -15.176], [1.069, 5.308, -14.844], [3.523, 5.762, -13.635], [-5.061, 5.908, -13.484], [3.335, 2.853, -13.386], [-0.577, 3.037, -13.256], [-3.294, 5.806, -13.117], [1.466, 8.127, -13.107], [0.061, 5.059, -13.094], [0.074, 8.343, -11.466], [-3.232, 3.242, -11.45], [0.014, 5.014, -11.358], [-3.124, 5.132, -11.358], [3.157, 3.243, -11.352], [3.146, 5.123, -11.287], [-6.248, 5.133, -11.268], [-0.072, 3.262, -11.199], [-1.457, 5.667, -10.535], [-1.501, 7.673, -10.526], [1.469, 5.652, -10.489], [1.576, 2.554, -10.445], [4.727, 5.697, -10.415], [-1.687, 2.558, -10.425], [-4.67, 5.705, -10.379], [1.556, 7.665, -10.381], [-1.553, 8.287, -8.685], [-1.556, 5.101, -8.622], [1.552, 5.08, -8.596], [4.73, 5.087, -8.595], [1.575, 3.205, -8.63], [-1.608, 3.214, -8.626], [-4.703, 5.108, -8.577], [1.568, 8.303, -8.604], [3.137, 5.67, -7.739], [-3.12, 5.683, -7.728], [-0.003, 5.675, -7.722], [0.001, 0.578, -7.709], [-3.134, 7.646, -7.731], [-0.008, 2.545, -7.722], [-0.012, 7.637, -7.704], [3.142, 7.636, -7.686], [-0.001, 5.102, -5.886], [-0.002, 3.21, -5.916], [-3.139, 5.11, -5.889], [-3.148, 3.216, -5.901], [3.144, 5.1, -5.89], [3.15, 3.209, -5.922], [0.0, 0.008, -5.882], [-0.003, 8.31, -5.91], [-1.573, 2.55, -4.994], [4.718, 5.681, -4.994], [1.573, 7.647, -4.994], [1.573, 5.681, -4.994], [1.573, 2.55, -4.994], [-4.718, 5.681, -4.994], [-1.573, 7.647, -4.994], [-1.573, 5.681, -4.994], [1.573, 5.109, -3.178], [1.573, 3.217, -3.178], [-1.573, 5.109, -3.178], [-1.573, 3.217, -3.178], [4.718, 5.109, -3.178], [-1.573, 8.314, -3.178], [-4.718, 5.109, -3.178], [1.573, 8.314, -3.178], [0.0, 2.55, -2.27], [0.0, 0.584, -2.27], [-3.145, 2.55, -2.27], [3.145, 5.681, -2.27], [3.145, 2.55, -2.27], [-3.145, 5.681, -2.27], [0.0, 7.647, -2.27], [0.0, 5.681, -2.27], [3.145, 5.109, -0.454], [3.145, 3.217, -0.454], [0.0, 5.109, -0.454], [0.0, 3.217, -0.454], [0.0, 0.012, -0.454], [0.0, 8.314, -0.454], [-3.145, 5.109, -0.454], [-3.145, 3.217, -0.454], [1.573, 2.55, 0.454], [-4.718, 5.681, 0.454], [-1.573, 2.55, 0.454], [4.718, 5.681, 0.454], [-1.573, 7.647, 0.454], [-1.573, 5.681, 0.454], [1.573, 7.647, 0.454], [1.573, 5.681, 0.454], [4.718, 5.109, 2.27], [-1.573, 8.314, 2.27], [1.573, 5.109, 2.27], [1.573, 3.217, 2.27], [-4.718, 5.109, 2.27], [1.573, 8.314, 2.27], [-1.573, 5.109, 2.27], [-1.573, 3.217, 2.27], [3.145, 2.55, 3.178], [-3.145, 5.681, 3.178], [0.0, 2.55, 3.178], [0.0, 0.584, 3.178], [0.0, 7.647, 3.178], [0.0, 5.681, 3.178], [-3.145, 2.55, 3.178], [3.145, 5.681, 3.178], [0.0, 0.012, 4.994], [0.0, 8.314, 4.994], [3.145, 5.109, 4.994], [3.145, 3.217, 4.994], [-3.145, 5.109, 4.994], [-3.145, 3.217, 4.994], [0.0, 5.109, 4.994], [0.0, 3.217, 4.994], [-1.572, 7.655, 5.899], [-1.569, 5.69, 5.895], [1.573, 2.557, 5.899], [-4.723, 5.69, 5.895], [1.57, 7.643, 5.883], [1.572, 5.68, 5.919], [-1.569, 2.545, 5.883], [4.717, 5.68, 5.919], [-4.725, 5.113, 7.69], [-1.564, 5.113, 7.69], [1.569, 8.313, 7.704], [-1.569, 3.216, 7.703], [4.723, 5.105, 7.735], [1.569, 5.105, 7.735], [-1.566, 8.313, 7.737], [1.566, 3.216, 7.737], [-3.145, 5.703, 8.563], [3.146, 7.615, 8.553], [0.012, 7.644, 8.617], [-0.012, 2.547, 8.617], [0.013, 0.584, 8.649], [-0.013, 5.682, 8.649], [-3.145, 7.667, 8.631], [3.146, 5.664, 8.665], [-3.144, 5.084, 10.308], [-3.144, 3.201, 10.352], [-6.223, 5.117, 10.467], [-0.065, 5.118, 10.467], [0.04, 8.32, 10.46], [-0.038, 3.223, 10.46], [3.146, 3.238, 10.488], [3.147, 5.127, 10.509], [-1.68, 5.665, 11.352], [-4.61, 5.664, 11.351], [1.544, 2.542, 11.344], [-1.542, 7.641, 11.345], [-1.622, 2.579, 11.339], [1.626, 7.677, 11.34], [4.778, 5.71, 11.372], [1.514, 5.71, 11.371], [-3.148, 5.798, 13.046], [5.205, 5.778, 13.436], [1.085, 5.778, 13.436], [-3.146, 2.865, 13.502], [-1.036, 8.065, 13.671], [1.044, 2.968, 13.671], [3.143, 6.367, 15.28], [1.086, 1.254, 15.277], [-1.09, 6.351, 15.275], [-1.073, 3.523, 15.334], [1.071, 8.62, 15.338], [3.145, 3.517, 15.374], [1.04, 5.746, 17.117], [5.241, 5.746, 17.115], [-3.151, 5.734, 17.142], [1.035, 2.873, 17.107], [-1.042, 7.968, 17.103], [-3.145, 2.897, 17.12], [1.028, 1.252, 18.9], [-1.044, 6.354, 18.896], [3.148, 6.35, 18.89], [1.054, 8.6, 18.899], [-1.056, 3.506, 18.902], [3.144, 3.508, 18.887], [1.063, 5.732, 20.678], [5.229, 5.735, 20.703], [-3.167, 5.734, 20.661], [1.037, 2.885, 20.679], [-1.045, 8.0, 20.669], [-3.144, 2.871, 20.689], [1.017, 1.305, 22.501], [-1.042, 6.326, 22.392], [3.14, 6.357, 22.526], [1.063, 8.59, 22.471], [-1.066, 3.468, 22.482], [3.132, 3.497, 22.442]]}, "structure_relaxed_in_r2scan": {"lattice_angstrom": [[6.291, 5.098, 0.0], [-6.291, 5.098, 0.0], [3.985, 0.407, 39.481]], "species": ["Sc", "Si", "Si", "Si", "Sc", "Sc", "Si", "Si", "Sc", "Sc", "N", "Sc", "N", "N", "N", "Si", "Al", "N", "Al", "Al", "N", "N", "Ga", "N", "Ga", "N", "Ga", "N", "Ga", "N", "Al", "Al", "Al", "N", "N", "Al", "N", "N", "N", "N", "N", "Ga", "Ga", "Ga", "Ga", "Al", "N", "Al", "N", "Al", "N", "Al", "N", "Ga", "N", "Ga", "N", "Ga", "N", "Ga", "N", "Al", "N", "Al", "N", "Al", "N", "Al", "N", "Ga", "N", "Ga", "N", "Ga", "N", "Ga", "N", "Al", "N", "Al", "N", "Al", "N", "Al", "N", "Ga", "N", "Ga", "N", "Ga", "N", "Ga", "N", "Al", "N", "Al", "N", "Al", "N", "Al", "N", "Ga", "N", "Ga", "N", "Ga", "N", "Ga", "N", "Al", "N", "Al", "N", "Al", "N", "Al", "N", "Ga", "N", "Ga", "N", "Ga", "N", "Ga", "N", "Al", "Al", "N", "N", "Al", "Al", "N", "N", "N", "Ga", "Ga", "Ga", "N", "N", "Ga", "N", "Al", "N", "Al", "Al", "N", "N", "N", "Al", "N", "N", "Ga", "Ga", "Ga", "Ga", "N", "N", "Sc", "Sc", "Sc", "Si", "Si", "Si", "Si", "Si", "Si", "Sc", "Sc", "Sc", "Sc", "Sc", "Sc", "Si", "Si", "Si", "Si", "Si", "Si", "Sc", "Sc", "Sc", "Sc", "Sc", "Sc", "Si", "Si", "Si", "Si", "Si", "Si", "Sc", "Sc", "Sc"], "cartesian_positions_angstrom": [[5.524, 5.284, -15.322], [1.181, 2.459, -15.252], [-0.831, 7.598, -15.109], [-2.909, 2.532, -15.128], [-2.958, 5.324, -15.175], [1.001, 5.34, -14.829], [3.461, 5.747, -13.653], [-5.152, 5.941, -13.456], [3.257, 2.814, -13.386], [-0.605, 3.074, -13.257], [-3.385, 5.795, -13.118], [1.391, 8.199, -13.182], [0.032, 5.087, -13.064], [0.079, 8.37, -11.433], [-3.209, 3.25, -11.429], [0.012, 5.029, -11.345], [-3.134, 5.133, -11.375], [3.159, 3.251, -11.334], [3.148, 5.129, -11.311], [-6.251, 5.152, -11.276], [-0.06, 3.283, -11.165], [-1.462, 5.682, -10.518], [-1.499, 7.685, -10.539], [1.474, 5.663, -10.473], [1.582, 2.561, -10.447], [4.724, 5.71, -10.408], [-1.677, 2.569, -10.424], [-4.669, 5.715, -10.368], [1.571, 7.674, -10.41], [-1.553, 8.294, -8.672], [-1.557, 5.109, -8.632], [1.554, 5.088, -8.608], [4.728, 5.094, -8.608], [1.578, 3.212, -8.613], [-1.602, 3.221, -8.606], [-4.702, 5.111, -8.588], [1.573, 8.305, -8.603], [3.139, 5.675, -7.731], [-3.12, 5.687, -7.719], [-0.002, 5.681, -7.715], [0.002, 0.582, -7.704], [-3.131, 7.649, -7.735], [-0.005, 2.548, -7.726], [-0.008, 7.642, -7.714], [3.143, 7.641, -7.693], [-0.002, 5.103, -5.895], [-0.002, 3.21, -5.908], [-3.139, 5.11, -5.897], [-3.148, 3.215, -5.893], [3.144, 5.101, -5.899], [3.151, 3.209, -5.914], [0.0, 0.009, -5.891], [-0.002, 8.309, -5.905], [-1.573, 2.55, -4.994], [4.718, 5.681, -4.994], [1.573, 7.647, -4.994], [1.573, 5.681, -4.994], [1.573, 2.55, -4.994], [-4.718, 5.681, -4.994], [-1.573, 7.647, -4.994], [-1.573, 5.681, -4.994], [1.573, 5.109, -3.178], [1.573, 3.217, -3.178], [-1.573, 5.109, -3.178], [-1.573, 3.217, -3.178], [4.718, 5.109, -3.178], [-1.573, 8.314, -3.178], [-4.718, 5.109, -3.178], [1.573, 8.314, -3.178], [0.0, 2.55, -2.27], [0.0, 0.584, -2.27], [-3.145, 2.55, -2.27], [3.145, 5.681, -2.27], [3.145, 2.55, -2.27], [-3.145, 5.681, -2.27], [0.0, 7.647, -2.27], [0.0, 5.681, -2.27], [3.145, 5.109, -0.454], [3.145, 3.217, -0.454], [0.0, 5.109, -0.454], [0.0, 3.217, -0.454], [0.0, 0.012, -0.454], [0.0, 8.314, -0.454], [-3.145, 5.109, -0.454], [-3.145, 3.217, -0.454], [1.573, 2.55, 0.454], [-4.718, 5.681, 0.454], [-1.573, 2.55, 0.454], [4.718, 5.681, 0.454], [-1.573, 7.647, 0.454], [-1.573, 5.681, 0.454], [1.573, 7.647, 0.454], [1.573, 5.681, 0.454], [4.718, 5.109, 2.27], [-1.573, 8.314, 2.27], [1.573, 5.109, 2.27], [1.573, 3.217, 2.27], [-4.718, 5.109, 2.27], [1.573, 8.314, 2.27], [-1.573, 5.109, 2.27], [-1.573, 3.217, 2.27], [3.145, 2.55, 3.178], [-3.145, 5.681, 3.178], [0.0, 2.55, 3.178], [0.0, 0.584, 3.178], [0.0, 7.647, 3.178], [0.0, 5.681, 3.178], [-3.145, 2.55, 3.178], [3.145, 5.681, 3.178], [0.0, 0.012, 4.994], [0.0, 8.314, 4.994], [3.145, 5.109, 4.994], [3.145, 3.217, 4.994], [-3.145, 5.109, 4.994], [-3.145, 3.217, 4.994], [0.0, 5.109, 4.994], [0.0, 3.217, 4.994], [-1.573, 7.654, 5.91], [-1.568, 5.692, 5.885], [1.573, 2.556, 5.91], [-4.723, 5.692, 5.885], [1.569, 7.641, 5.89], [1.573, 5.679, 5.91], [-1.569, 2.544, 5.891], [4.718, 5.679, 5.91], [-4.728, 5.114, 7.69], [-1.563, 5.114, 7.69], [1.566, 8.314, 7.695], [-1.567, 3.216, 7.696], [4.721, 5.106, 7.74], [1.569, 5.106, 7.74], [-1.567, 8.312, 7.736], [1.566, 3.215, 7.736], [-3.146, 5.708, 8.542], [3.145, 7.615, 8.557], [0.014, 7.646, 8.631], [-0.015, 2.548, 8.632], [0.012, 0.588, 8.634], [-0.012, 5.685, 8.635], [-3.146, 7.669, 8.65], [3.145, 5.667, 8.65], [-3.145, 5.086, 10.298], [-3.146, 3.209, 10.333], [-6.225, 5.121, 10.472], [-0.068, 5.122, 10.474], [0.042, 8.325, 10.455], [-0.044, 3.228, 10.457], [3.144, 3.243, 10.49], [3.145, 5.133, 10.52], [-1.685, 5.67, 11.318], [-4.608, 5.669, 11.318], [1.535, 2.542, 11.362], [-1.537, 7.639, 11.362], [-1.638, 2.585, 11.35], [1.635, 7.685, 11.35], [4.78, 5.718, 11.355], [1.51, 5.718, 11.358], [-3.156, 5.792, 13.024], [5.164, 5.779, 13.43], [1.129, 5.786, 13.429], [-3.14, 2.898, 13.48], [-1.049, 8.091, 13.66], [1.065, 2.984, 13.67], [3.145, 6.387, 15.279], [1.084, 1.24, 15.274], [-1.091, 6.358, 15.266], [-1.073, 3.518, 15.356], [1.074, 8.622, 15.356], [3.146, 3.51, 15.389], [1.036, 5.773, 17.137], [5.251, 5.773, 17.133], [-3.14, 5.765, 17.159], [1.039, 2.887, 17.121], [-1.038, 7.978, 17.122], [-3.144, 2.911, 17.141], [1.034, 1.264, 18.935], [-1.048, 6.357, 18.92], [3.148, 6.358, 18.916], [1.052, 8.576, 18.915], [-1.048, 3.482, 18.895], [3.136, 3.483, 18.919], [1.066, 5.787, 20.712], [5.238, 5.802, 20.736], [-3.171, 5.812, 20.718], [1.035, 2.919, 20.701], [-1.04, 8.024, 20.69], [-3.134, 2.91, 20.711], [1.022, 1.331, 22.526], [-1.041, 6.331, 22.409], [3.134, 6.375, 22.561], [1.062, 8.587, 22.504], [-1.073, 3.488, 22.556], [3.144, 3.502, 22.464]]}}], "notes_on_the_results": {"notes": ["in its cell the two crystals have mixed, so the interface isn't abrupt: the barrier there is that of the mixed layer found, and not of the contact's own crystal and face, and the interface energy includes the heat of that reaction, as far as this thin cell and short search let it go", "the search could add or remove atoms at the chemical potentials given, as if from a reservoir, and the interface energy includes what that gained; had the two crystals been their only source, with pure elements left over or the alloy's proportions shifted, the same cells would give 1.15 J/m², or less if those elements reacted in turn"]}, "run_times": ["structure search with the learned potential PET-MAD (193 atoms): 555 s on 16 vCPUs (Intel Xeon).", "r²SCAN relaxation in our DFT code (193 atoms): 405 s on 16 vCPUs (Intel Xeon).", "r²SCAN single point in our DFT code (193 atoms): 1,422 s on 16 vCPUs (AMD EPYC)."]}